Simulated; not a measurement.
{"formula": "AgNiSbS3", "space_group": "P2_12_12_1", "property": "doping limits", "method": {"name": "r²SCAN supercells of the charged native defects, at one k-point, corrected for their size, and set against HSE06's band edges", "program": "VASP 6.6.1, with our DFT code for the band edges and the permittivity, and pydefect 0.10.1 for the correction", "known_error": "Where two crystals' limits differed by 0.75 eV or more, the one with the lower value had reached the higher measured carrier density in 26 of 26 p-type pairs, mostly against three oxides, and 36 of 47 n-type ones, and in wide gaps the limits can be too hopeful by 0.7 eV or more."}, "notes": ["A limit is the Fermi level at which the first of these native defects costs nothing, and says nothing of whether a dopant dissolves or is shallow.", "The remaining notes are on the crystal's structure and ground state.", "r²SCAN puts Cu's and Ag's filled d levels too high, so such a compound's gap is typically 0.6 to 1.1 eV too narrow, and can close."], "caution": "Some of these results are doubtful; see the notes after them.", "values": {"host_band_gap_eV": 1.72, "p_type_limit_above_valence_band_eV": 0.51, "n_type_limit_below_conduction_band_eV": 0.37, "growth_for_these_limits": "the best for each doping"}, "structure": {"cell": {"a": 5.075, "b": 7.727, "c": 13.024}, "sites": [["Ag", "4a", 0.0277, 0.1283, 0.4399], ["Ni", "4a", 0.018, 0.6125, 0.7445], ["Sb", "4a", -0.0054, 0.1524, 0.1333], ["S", "4a", 0.1638, 0.1246, 0.911], ["S", "4a", 0.1952, 0.3563, 0.7097], ["S", "4a", 0.2126, 0.6047, 0.8942]], "relaxed_in": "r²SCAN", "starting_structure": "a calculated one from the Open Quantum Materials Database"}, "ground_state": {"method": "r²SCAN", "program": "our DFT code", "energy_above_hull_meV_per_atom": 33, "magnetic_order": "none"}, "notes_on_the_results": {"notes": ["The limits are from vacancies of Ag, Ni, Sb and S; interstitial Ag, Ni, Sb and S; the antisites S on Ag, S on Ni, S on Sb, Ag on S, Ni on S, Ni on Ag, Sb on Ag, Sb on Ni, Ag on Ni, Ag on Sb, Ni on Sb and Sb on S. Net charges are in brackets, with any spin. With its electrons paired, each is taken at its usual charges, or, if it has none, at growing charges of both signs, up to one that is too great for it, and beyond 4 only as far as its ions' full charges lead. Unpaired electrons are tried where one of those states has a level for them. A listed state needn't be the defect's stable one anywhere in the gap, and at a high charge may include carriers that the host traps beside it. High spins are tried on an added Ni atom, but seldom on those around a defect. The supercell has 96 atoms, and its images lie 12.8 Å apart. There, at one mean-value k-point, away from Γ, VASP relaxed 128 defect structures with PBEsol, and then, with r²SCAN, each defect's best at each charge that it held. A relaxation stops, often at its first step in the second functional, once it is predicted to gain under 4 meV more in the first or 8 meV in the second, and that gain is counted. One that runs out of steps may have up to 50 meV left. The size correction (after Kumagai and Oba) uses a static permittivity of 15 to 21 by axis.", "Aligned by the mean electrostatic potential, HSE06's valence-band top lies 0.62 eV below r²SCAN's, and its conduction-band bottom 0.44 eV above r²SCAN's, whose gap is 0.67 eV with the supercell's settings. These values leave out spin–orbit coupling, which narrows the ground state's gap by 0.02 eV. The chemical potentials are bounded by the crystal's competing phases, calculated in our DFT code with r²SCAN at 0 K. Any lower form of its own formula is ignored. These energies put the crystal 33 meV per atom above its competing phases of other formulas, so it is taken as level with them, which narrows the chemical potentials' range or fixes them.", "p-type limit: 0.51 eV, counted from the valence-band top into the gap. With the Fermi level there, Ni on Ag (+, spin 1) costs nothing. This is with chemical potentials, counted from the elements at 0 K, of 0.00 eV for Ag, −0.50 eV for Ni, −0.11 eV for Sb and −0.47 eV for S, in equilibrium with elemental Ag, solid NiS, solid AgSbS₂ from the Materials Project and solid Ni₃S₄ from the Materials Project.", "In that growth, with the Fermi level at the valence-band top, the formation energies, in the order in which the donors would pin it, are −0.51 eV for Ni on Ag (+, spin 1), −0.28 eV for Sb on Ni (+), −0.42 eV for Sb on Ag (2+), 0.16 eV for interstitial Ni (2+), 0.28 eV for interstitial Sb (3+), 0.53 eV for the S vacancy (2+), 0.75 eV for interstitial Sb (2+, spin 1/2), 0.40 eV for interstitial Ag (+), 0.57 eV for interstitial Ni (+, spin 1/2), 0.58 eV for Ag on S (+), 0.80 eV for the S vacancy (+, spin 1/2), 1.48 eV for S on Sb (+) and 2.84 eV for S on Ag (+). Ni on Ag (+, spin 1) has 4 S at 2.26 to 2.29 Å, where Ag had 4 S at 2.49 to 2.58 Å.", "n-type limit: 0.37 eV, counted from the conduction-band bottom into the gap. With the Fermi level there, the Ag vacancy (−) costs nothing. This is with chemical potentials, counted from the elements at 0 K, of 0.00 eV for Ag, −0.48 eV for Ni, −0.08 eV for Sb and −0.49 eV for S, in equilibrium with elemental Ag, solid NiS, solid AgSbS₂ from the Materials Project and solid NiSbS from the Materials Project.", "In that growth, with the Fermi level at the conduction-band bottom, the formation energies, in the order in which the acceptors would pin it, are −0.37 eV for the Ag vacancy (−), −0.45 eV for the Ni vacancy (2−), −0.22 eV for Ag on Ni (−), 0.14 eV for the S vacancy (2−), 0.17 eV for Ag on Sb (2−), 0.32 eV for the Sb vacancy (3−), 0.57 eV for the Sb vacancy (2−, spin 1/2), 0.34 eV for Sb on S (−), 0.41 eV for Ni on Sb (−), 1.28 eV for Ni on S (3−, spin 1/2), 0.93 eV for interstitial S (2−), 1.09 eV for Ni on S (2−), 0.73 eV for the S vacancy (−, spin 1/2), 0.74 eV for Ag on Sb (−, spin 1/2), 0.83 eV for the Sb vacancy (−), 0.94 eV for the Ni vacancy (−, spin 1/2), 1.29 eV for interstitial S (−, spin 1/2), 1.45 eV for Ni on S (−, spin 1/2) and 1.80 eV for Ag on S (−). Where a defect costs more at a greater charge, by these energies it never takes that charge with the Fermi level in the gap. Around the Ag vacancy (−), its 4 nearest S (at first 2.49 to 2.58 Å away) move about 0.15 Å inwards.", "Interstitial Sb (5+), interstitial Sb (4+), S on Ag (3+), S on Ag (2+), S on Ni (2+), S on Ni (+), Ag on S (3+), Ag on S (2+), Ni on S (2+), Ni on S (+), Ni on Ag (2+), Sb on Ag (4+), Sb on Ag (3+), Sb on Ni (3+) and Sb on Ni (2+) are left out, since each doesn't hold that charge here, and takes electrons from the valence band or from distant atoms. S on Ni (2−), S on Ni (−), Ag on S (3−), Ag on S (2−) and Ni on S (4−) are left out, since each doesn't hold that charge here, and gives electrons to the conduction band or to distant atoms. Whether a defect holds a charge was tested only in PBEsol or r²SCAN, so a state that is left out might be held with the Fermi level between r²SCAN's band edge and HSE06's. Both limits lie beyond r²SCAN's own band edges, so such a state could pin the Fermi level sooner. A hole or an electron in a wide orbital that is made of a band's own states is taken to move with that band's edge from r²SCAN to HSE06. The formation energies above include that change, which is 1.23 eV for S on Ag (+), 0.62 eV for the Ni vacancy (−, spin 1/2), 0.88 eV for Ag on S (−) and 0.88 eV for Ni on S (3−, spin 1/2)."]}, "run_times": {"this_property": ["Our DFT code, r²SCAN single point (24 atoms, 24 k-points): 36 s on 4 vCPUs (Intel Xeon).", "Our DFT code, HSE06 single point with band energies (24 atoms, 30 k-points, bands at 7 k-points): 3.8 min on 32 vCPUs (AMD EPYC).", "Our DFT code, r²SCAN single point with band energies (24 atoms, 48 k-points, bands at 4 k-points): 69 s on 4 vCPUs (Intel Xeon).", "Our DFT code, r²SCAN DFPT Γ-point phonons, permittivity and Born charges with their ground state (24 atoms, 80 k-points, further k-points of its own for the field's response): 9.6 min on 16 vCPUs (Intel Xeon).", "pydefect, finite-size charge corrections, 162 runs: 2 to 3 s each on 4 vCPUs, summing to 5.8 min.", "Its runs, timed or not, include those on the perfect crystal, and any on an element, but not those behind its hull of competing phases."]}}